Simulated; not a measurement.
{"formula": "NaCrSnSe4", "space_group": "Pm", "property": "electric field gradients and quadrupole couplings", "method": {"name": "r²SCAN+rVV10", "program": "dft", "known_error": "In our tests on 74 crystals, none a known magnet or with a U, 83 quadrupole couplings lay typically 10% from the measured ones, but small ones can be far off, and in four salts with nearly degenerate d orbitals Fe's Mössbauer splittings were mostly 1.6 to 3 times too large."}, "notes": ["The gradients are for atoms at rest. Vzz is the tensor's principal value of largest size. A coupling is the size of eQVzz/h, for the isotope's tabulated quadrupole moment Q (Stone, IAEA, INDC(NDS)-0833, 2021). A site's number counts its element's sites in the structure's order.", "Spin–orbit coupling is left out, which can move the gradients at and beside Sn. In our tests it moved some heavy elements' by next to nothing, and Bi's in Bi₂Se₃ by over half.", "The gradients are those of the magnetic state, whose order, uneven filling of the orbitals or slight distortion can give a site a gradient or an asymmetry that the structure's symmetry forbids. Where it makes a site's atoms differ, the largest is given. An NQR line leaves out the hyperfine field of that order, which would split it.", "The remaining notes are on the crystal's structure and ground state.", "Without a U, the gap in r²SCAN+rVV10 of a compound with moments on an open d shell can be several times too narrow.", "r²SCAN+rVV10 can choose the wrong magnetic order, or give one to a crystal that really has none."], "values": {"sites": {"Na": {"Vzz_1e21_V_per_m2": -0.44, "asymmetry": 0.69, "Vzz_axis": "at 41° to its shortest bond (to Se)", "isotope": "23Na", "quadrupole_coupling_size_MHz": 1.11, "highest_NQR_line_MHz": 0.598}, "Cr": {"Vzz_1e21_V_per_m2": -0.69, "asymmetry": 0.55, "isotope": "53Cr", "quadrupole_coupling_size_MHz": 2.5, "highest_NQR_line_MHz": 1.31}, "Sn": {"Vzz_1e21_V_per_m2": 0.34, "asymmetry": 0.27}, "Se1": {"Vzz_1e21_V_per_m2": -10.3, "asymmetry": 0.22}, "Se2": {"Vzz_1e21_V_per_m2": -10.0, "asymmetry": 0.48}, "Se3": {"Vzz_1e21_V_per_m2": 9.48, "asymmetry": 0.54}, "Se4": {"Vzz_1e21_V_per_m2": 10.1, "asymmetry": 0.66}}}, "structure": {"cell": {"a": 6.49, "b": 3.783, "c": 7.525, "beta": 109.3}, "sites": [["Na", "1a", 0, 0, 0], ["Cr", "1a", 0.1416, 0, 0.5118], ["Sn", "1b", 0.6443, 0.5, 0.5034], ["Se", "1a", 0.5442, 0, 0.7172], ["Se", "1a", 0.7451, 0, 0.2921], ["Se", "1b", 0.0679, 0.5, 0.7137], ["Se", "1b", 0.2156, 0.5, 0.3094]], "relaxed_in": "r²SCAN+rVV10", "starting_structure": "a calculated one, made by putting other elements into a structure from the Materials Project or the Crystallography Open Database and relaxing it with the learned potential PET-OMat"}, "ground_state": {"method": "r²SCAN+rVV10", "program": "dft", "energy_above_hull_meV_per_atom": 8, "magnetic_order": "antiferromagnetic"}, "run_times": {"this_property": ["r²SCAN+rVV10 single point with electric field gradients (14 atoms, 264 k-points, spin-polarised): 1.7 min on 16 vCPUs (Intel Xeon)."]}}